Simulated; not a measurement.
{"series": "Core levels of the products of the adsorption of water and the alcohols, ROH, on dried amorphous SiO₂, with strained, exposed Si and 1.4 free OH per nm²", "what_changes": "the group R", "about": "These values are gathered from the members' own records, and the series may have further members that aren't given here. A pair of members is compared in the methods that have both. The methods disagree on it if two put it in opposite orders, each by more than any stated margin, and it's otherwise too close to tell if one is within that margin. Signs are counted likewise. A percentage is null where the mean size is within the margin. Agreement between methods doesn't show that they're right.", "quantities": [{"quantity": "O 1s binding energy from the clean face's vacuum level, in eV", "methods_and_checks": ["Plane-wave PAW DFT in VASP 6.6.1, as the difference of total energies with and without a core hole, corrected on a surface for the hole's periodic images. Each functional takes the same structure, which r²SCAN+rVV10 in our DFT code relaxed, mostly from a learned potential's proposal. Each element's binding energies are tied to one measured line, so the functionals' agreement on their size shows little, and it's their changes between members that test them. The runs have a frozen core, and on our test molecules r²SCAN's 2p shifts of Al, Si, P and S were on average 6 to 7% larger than all-electron PySCF's, by up to 0.6 eV, and some metals' were off by as large a share or more. A small shift whose initial- and final-state parts nearly cancel can be off by a larger one. A member with unlike atoms of an element gives the sort that its note names. Unless the quantity names an element, that atom can be of another element from one member to the next, as the one that binds comes first. Outside metals each face has its own zero, its vacuum level, so a change of binding energy between faces includes that of their potentials, and spectra wouldn't show it as it stands. Members can differ in their site and coverage, and their own records have the known errors."], "members": [{"member": "H2O", "note": "1s of O in OH, bonded to H, and to Si of the surface; its sort is unchecked against measurements", "r²SCAN": 538.86, "HSE06": 538.86, "PBEsol": 538.87}, {"member": "iPrOH", "note": "1s of O in C3H7O, bonded to C, and to Si of the surface; its sort is unchecked against measurements", "r²SCAN": 538.21, "HSE06": 538.22, "PBEsol": 538.32}], "agreement": {"margin": 0.1, "all methods": {"on_each_member's_sign": {"agree": 2, "disagree": 0}, "on_each_pair's_order": {"agree": 1, "disagree": 0}}, "HSE06 against r²SCAN": {"on_each_member's_sign": {"agree": 2, "disagree": 0}, "on_each_pair's_order": {"agree": 1, "disagree": 0}, "mean_difference": 0.005, "mean_absolute_difference_as_percent_of_the_mean_size": 0.0, "mean_absolute_difference_in_changes_between_members_as_percent_of_their_mean_size": 1.5}, "PBEsol against r²SCAN": {"on_each_member's_sign": {"agree": 2, "disagree": 0}, "on_each_pair's_order": {"agree": 1, "disagree": 0}, "mean_difference": 0.06, "mean_absolute_difference_as_percent_of_the_mean_size": 0.0, "mean_absolute_difference_in_changes_between_members_as_percent_of_their_mean_size": 15.4}}}, {"quantity": "shift of the named atom's line from the free molecule's, in eV", "methods_and_checks": ["Plane-wave PAW DFT in VASP 6.6.1, as the difference of total energies with and without a core hole, corrected on a surface for the hole's periodic images. Each functional takes the same structure, which r²SCAN+rVV10 in our DFT code relaxed, mostly from a learned potential's proposal. Each element's binding energies are tied to one measured line, so the functionals' agreement on their size shows little, and it's their changes between members that test them. The runs have a frozen core, and on our test molecules r²SCAN's 2p shifts of Al, Si, P and S were on average 6 to 7% larger than all-electron PySCF's, by up to 0.6 eV, and some metals' were off by as large a share or more. A small shift whose initial- and final-state parts nearly cancel can be off by a larger one. A member with unlike atoms of an element gives the sort that its note names. Unless the quantity names an element, that atom can be of another element from one member to the next, as the one that binds comes first. Outside metals each face has its own zero, its vacuum level, so a change of binding energy between faces includes that of their potentials, and spectra wouldn't show it as it stands. Members can differ in their site and coverage, and their own records have the known errors."], "members": [{"member": "H2O", "note": "1s of O in OH, bonded to H, and to Si of the surface; counted from free H2O's O bonded to 2 H; its sort is unchecked against measurements", "r²SCAN": -1.03, "HSE06": -1.04, "PBEsol": -1.03}, {"member": "iPrOH", "note": "1s of O in C3H7O, bonded to C, and to Si of the surface; counted from free iPrOH's O bonded to H and C; its sort is unchecked against measurements", "r²SCAN": -0.29, "HSE06": -0.28, "PBEsol": -0.25}], "agreement": {"margin": 0.1, "all methods": {"on_each_member's_sign": {"agree": 2, "disagree": 0}, "on_each_pair's_order": {"agree": 1, "disagree": 0}}, "HSE06 against r²SCAN": {"on_each_member's_sign": {"agree": 2, "disagree": 0}, "on_each_pair's_order": {"agree": 1, "disagree": 0}, "mean_difference": 0.0, "mean_absolute_difference_as_percent_of_the_mean_size": 1.5, "mean_absolute_difference_in_changes_between_members_as_percent_of_their_mean_size": 2.7}, "PBEsol against r²SCAN": {"on_each_member's_sign": {"agree": 2, "disagree": 0}, "on_each_pair's_order": {"agree": 1, "disagree": 0}, "mean_difference": 0.02, "mean_absolute_difference_as_percent_of_the_mean_size": 3.0, "mean_absolute_difference_in_changes_between_members_as_percent_of_their_mean_size": 5.4}}}, {"quantity": "shift from the substrate's own line, of a surface atom that the species has changed, in eV", "methods_and_checks": ["Plane-wave PAW DFT in VASP 6.6.1, as the difference of total energies with and without a core hole, corrected on a surface for the hole's periodic images. Each functional takes the same structure, which r²SCAN+rVV10 in our DFT code relaxed, mostly from a learned potential's proposal. Each element's binding energies are tied to one measured line, so the functionals' agreement on their size shows little, and it's their changes between members that test them. The runs have a frozen core, and on our test molecules r²SCAN's 2p shifts of Al, Si, P and S were on average 6 to 7% larger than all-electron PySCF's, by up to 0.6 eV, and some metals' were off by as large a share or more. A small shift whose initial- and final-state parts nearly cancel can be off by a larger one. A member with unlike atoms of an element gives the sort that its note names. Unless the quantity names an element, that atom can be of another element from one member to the next, as the one that binds comes first. Outside metals each face has its own zero, its vacuum level, so a change of binding energy between faces includes that of their potentials, and spectra wouldn't show it as it stands. Members can differ in their site and coverage, and their own records have the known errors."], "members": [{"member": "H2O", "note": "2p3/2 of surface Si bonded to 3 O, and to O of the species; its sort is unchecked against measurements", "r²SCAN": 0.19, "HSE06": 0.21, "PBEsol": 0.22}, {"member": "iPrOH", "note": "2p3/2 of surface Si bonded to 3 O, and to O of the species; its sort is unchecked against measurements", "r²SCAN": 0.1, "HSE06": 0.12, "PBEsol": 0.12}], "agreement": {"margin": 0.1, "all methods": {"on_each_member's_sign": {"agree": 1, "disagree": 0, "too_close_to_tell": 1}, "on_each_pair's_order": {"agree": 0, "disagree": 0, "too_close_to_tell": 1}}, "HSE06 against r²SCAN": {"on_each_member's_sign": {"agree": 1, "disagree": 0, "too_close_to_tell": 1}, "on_each_pair's_order": {"agree": 0, "disagree": 0, "too_close_to_tell": 1}, "mean_difference": 0.02, "mean_absolute_difference_as_percent_of_the_mean_size": 13.8, "mean_absolute_difference_in_changes_between_members_as_percent_of_their_mean_size": null}, "PBEsol against r²SCAN": {"on_each_member's_sign": {"agree": 1, "disagree": 0, "too_close_to_tell": 1}, "on_each_pair's_order": {"agree": 0, "disagree": 0, "too_close_to_tell": 1}, "mean_difference": 0.025, "mean_absolute_difference_as_percent_of_the_mean_size": 17.2, "mean_absolute_difference_in_changes_between_members_as_percent_of_their_mean_size": null}}}]}